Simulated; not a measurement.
{"material": "Bi9I2", "space_group": "P2_1/m (11)", "method": "Plane-wave PAW DFT in our DFT code, on a perfect, fully ordered crystal, which may really be disordered, or stable only at another pressure or temperature. The main method, r²SCAN, relaxed it at 0 K within its space group, and searched its primitive cell for a lower electronic or magnetic state. Its Fermi surface is in r²SCAN, PBEsol, LAK (the meta-GGA of Lebeda, Aschebrock and Kümmel), HSE06 and r²SCAN with spin–orbit coupling, all from that structure and any moments, with no further search. Spin–orbit coupling is left out unless it's named. The interpolated bands were cut into sheets at a row of energies, for a thermal mean at 295 K, and Chambers's formula was summed over the electrons' semiclassical orbits on them, without magnetic breakdown. Except in any section on phonons, the scattering isn't calculated. Every state is assumed to have either the same mean free path λ or the same relaxation time, whose size then cancels from the weak-field Hall coefficient. In PBEsol and r²SCAN with spin–orbit coupling the sheets are the program's coarser ones, since the run with the usual ones failed. The Hall tensors for assumed scattering in PBEsol and r²SCAN with spin–orbit coupling, at 295 K, and any bands' parts of them, come instead from further runs, in which our own code summed the weak-field limit of Chambers's formula over the sheets' triangles, with no orbits. Those sheets were cut at the usual accuracy.", "definitions": "The Hall tensor R is that of E = (R B) × J, and is negative for electrons. Its mean is a third of its trace. The Hall density is 1/|eR|, from that mean, and counts the carriers only for a single round pocket. ρλ is the resistivity times an equal path, and its mean is that of the mean conductivity. The Hall mobility is the size of the mean R over the mean resistivity, so in an anisotropic metal it mixes directions. It's left out where the anisotropy is extreme, or puts it above the mobility for every choice of axes. The ballistic conductance is per area of the named plane. x lies along a, y in the plane of a and b, and z at right angles to both.", "tests": "Our tests, as shares of a Hall tensor's largest component (or of 0.5e-10 m³/C, if that is more), for assumed scattering: in the main method, finer meshes and sheets moved about 4,000 metals' tensors at 0 K by a median 0.3%, about one in 100 by over 10%, and the worst by 56%. Our own sum over the triangles stands in for the orbits where the usual sheets failed, where ρλ differs over tenfold between directions, or where the tensors at 0 and 295 K lie very far apart. In PBEsol, VASP with BoltzTraP2 repeated 131 cells of up to 8 atoms within a median 2.5% for equal paths and 5% for equal times, though a tenth were over about 20% off, and the worst 73%. The finer settings moved the mean transverse magnetoresistance at 100 T nm by a median 0.3% of itself and up to 20%, where it's over 0.001%. HSE06's k-mesh is twice as coarse as the others', and neither it nor the phonons' meshes were tested.", "lab_check": "Our Hall coefficients missed their lab check, which was fixed beforehand for equal paths. In 15 nonmagnetic compounds at room temperature, two of them silicides and none an aluminide, the main method's differed from the measured ones by a median 59%, with one sign wrong, and 5 of 14 elements' signs were wrong too. For equal times the compounds' differed by 57%, with no sign wrong. With the phonons' own scattering they differed by 39%, with no sign wrong, in the 14 that gave a value. Most of the measurements are of films or were read off figures, and three doubtful ones were left out. Other studies of three of our worst misses, which we looked for only afterwards, differ from those used by up to tenfold and lie nearer to ours, so these figures may overstate our errors up to twofold.", "doubts": ["Dispersion may matter to its structure, and was left out, so any weakly bound layers or chains may lie too far apart.", "Some of these results are doubtful; see the notes after them."], "with_the_phonons'_scattering": "Its phonons weren't calculated, so its stability is unchecked too.", "Hall_coefficient_at_295_K_for_assumed_scattering_1e-10_m3_C": {"r²SCAN": {"equal_mean_free_paths": {"xx": 11.8, "xz": -6.03, "yy": 1.34, "zx": -2.9, "zz": 12.6, "mean": 8.57}, "equal_relaxation_times": {"xx": -9.54, "xz": -3.55, "yy": -17.5, "zx": -2.84, "zz": -1.07, "mean": -9.37}}, "PBEsol": {"equal_mean_free_paths": {"xx": 10.6, "xz": -2.93, "yy": 3.49, "zx": -1.76, "zz": 11.6, "mean": 8.56}, "equal_relaxation_times": {"xx": -10.8, "xz": -1.35, "yy": -16.3, "zx": -2.19, "zz": -2.62, "mean": -9.9}}, "LAK": {"equal_mean_free_paths": {"xx": 12.4, "xz": -6.85, "yy": 0.963, "zx": -3.17, "zz": 13.9, "mean": 9.07}, "equal_relaxation_times": {"xx": -9.71, "xz": -3.81, "yy": -17.0, "zx": -2.88, "zz": 0.079, "mean": -8.89}}, "HSE06": {"equal_mean_free_paths": {"xx": 12.4, "xz": -8.45, "yy": 2.57, "zx": -3.73, "zz": 13.6, "mean": 9.52}, "equal_relaxation_times": {"xx": -9.44, "xz": -5.32, "yy": -17.1, "zx": -3.39, "zz": -0.357, "mean": -8.95}}, "r²SCAN with spin–orbit coupling": {"equal_mean_free_paths": {"xx": 48.1, "xz": -0.371, "yy": 28.6, "zx": 3.25, "zz": 9.6, "mean": 28.8}, "equal_relaxation_times": {"xx": 32.3, "xz": 3.67, "yy": 35.3, "zx": 2.21, "zz": 4.95, "mean": 24.2}}}, "its_mean_for_equal_paths": {"sign": "All 5 methods with a value have it positive, though they share that assumption.", "range_across_methods_1e-10_m3_C": 20.2, "as_percent_of_their_mean_size": 160.0, "equal_times_give_the_opposite_sign_in": ["r²SCAN", "PBEsol", "LAK", "HSE06"]}, "from_that_mean": {"r²SCAN with spin–orbit coupling": {"sign": "as of holes", "Hall_density_1e22_per_cm3": 0.217, "Hall_density_per_atom": 0.0834, "Hall_mobility_for_each_nm_of_path_cm2_V_s": 4.56}}, "by_band_in_r²SCAN_for_equal_paths": {"about": "The bands near the Fermi level, upwards in energy, but for those with next to no part. Two that a screw axis sticks together on a face of the zone count as one.", "bands": [{"percent_of_the_conductivity": 0.0, "part_of_the_mean_Hall_coefficient_1e-10_m3_C": 0.053}, {"percent_of_the_conductivity": 36.8, "part_of_the_mean_Hall_coefficient_1e-10_m3_C": 19.0}, {"percent_of_the_conductivity": 63.2, "part_of_the_mean_Hall_coefficient_1e-10_m3_C": -10.5}]}, "magnetoresistance": {"about": "The rise of the resistivity in a field, in % and to no finer than 0.001, for equal paths. It depends only on the field times the path. A mean is over fields and currents along x, y and z. These values have no lab check.", "transverse_mean": {"r²SCAN": {"100 T nm": 4.1, "1000 T nm": 100.0}, "PBEsol": {"100 T nm": 4.7, "1000 T nm": 110.0}, "LAK": {"100 T nm": 3.8, "1000 T nm": 99.0}, "HSE06": {"100 T nm": 3.8, "1000 T nm": 99.0}, "r²SCAN with spin–orbit coupling": {"100 T nm": 3.6, "1000 T nm": 100.0}}, "longitudinal_mean": {"r²SCAN": {"100 T nm": 2.4, "1000 T nm": 43.0}, "PBEsol": {"100 T nm": 2.6, "1000 T nm": 42.0}, "LAK": {"100 T nm": 2.2, "1000 T nm": 41.0}, "HSE06": {"100 T nm": 2.3, "1000 T nm": 42.0}, "r²SCAN with spin–orbit coupling": {"100 T nm": 2.6, "1000 T nm": 51.0}}, "in_r²SCAN_at_100_T_nm": {"field along x": {"current along x": 2.0, "current along y": 2.7, "current along z": 5.2}, "field along y": {"current along x": 3.1, "current along y": 1.1, "current along z": 3.9}, "field along z": {"current along x": 6.4, "current along y": 3.4, "current along z": 4.2}}}, "Fermi_surface": {"r²SCAN": {"rho_lambda_1e-16_ohm_m2": {"xx": 59.6, "xz": -24.1, "yy": 45.2, "zx": -24.1, "zz": 131.0, "mean": 61.9}, "mean_speed_1e5_m_s": 5.04, "ballistic_conductance_1e15_S_m2": {"(001)": 0.0803, "(100)": 0.131, "(010)": 0.145, "(110)": 0.145, "(101)": 0.113, "(011)": 0.141, "(111)": 0.141}}, "PBEsol": {"rho_lambda_1e-16_ohm_m2": {"xx": 58.2, "xz": -22.7, "yy": 40.7, "zx": -22.7, "zz": 109.0, "mean": 56.3}, "mean_speed_1e5_m_s": 5.06, "ballistic_conductance_1e15_S_m2": {"(001)": 0.0935, "(100)": 0.142, "(010)": 0.16, "(110)": 0.16, "(101)": 0.128, "(011)": 0.156, "(111)": 0.155}}, "LAK": {"rho_lambda_1e-16_ohm_m2": {"xx": 60.1, "xz": -23.7, "yy": 47.5, "zx": -23.7, "zz": 141.0, "mean": 64.6}, "mean_speed_1e5_m_s": 4.97, "ballistic_conductance_1e15_S_m2": {"(001)": 0.0749, "(100)": 0.125, "(010)": 0.138, "(110)": 0.138, "(101)": 0.106, "(011)": 0.135, "(111)": 0.134}}, "HSE06": {"rho_lambda_1e-16_ohm_m2": {"xx": 59.4, "xz": -25.4, "yy": 46.9, "zx": -25.4, "zz": 143.0, "mean": 63.7}, "mean_speed_1e5_m_s": 5.41, "ballistic_conductance_1e15_S_m2": {"(001)": 0.0753, "(100)": 0.129, "(010)": 0.14, "(110)": 0.14, "(101)": 0.109, "(011)": 0.137, "(111)": 0.136}}, "r²SCAN with spin–orbit coupling": {"rho_lambda_1e-16_ohm_m2": {"xx": 50.1, "xz": -19.4, "yy": 44.9, "zx": -19.4, "zz": 224.0, "mean": 63.1}, "mean_speed_1e5_m_s": 4.6, "ballistic_conductance_1e15_S_m2": {"(001)": 0.0556, "(100)": 0.13, "(010)": 0.144, "(110)": 0.144, "(101)": 0.0984, "(011)": 0.139, "(111)": 0.137}}}, "at_0_K": {"Hall_coefficient_1e-10_m3_C": {"r²SCAN": {"equal_mean_free_paths": {"xx": 12.1, "xz": -4.33, "yy": -1.7, "zx": -1.72, "zz": 10.8, "mean": 7.08}, "equal_relaxation_times": {"xx": -9.73, "xz": -4.84, "yy": -19.7, "zx": -3.51, "zz": -0.463, "mean": -9.97}}, "PBEsol": {"equal_mean_free_paths": {"xx": 7.04, "xz": -1.7, "yy": 2.73, "zx": -1.84, "zz": 11.9, "mean": 7.24}, "equal_relaxation_times": {"xx": -12.3, "xz": -1.77, "yy": -17.3, "zx": -2.71, "zz": -2.14, "mean": -10.6}}, "LAK": {"equal_mean_free_paths": {"xx": 16.9, "xz": -9.46, "yy": -8.78, "zx": -3.47, "zz": 13.9, "mean": 7.34}, "equal_relaxation_times": {"xx": -9.27, "xz": -6.17, "yy": -17.9, "zx": -3.96, "zz": 1.56, "mean": -8.55}}, "HSE06": {"equal_mean_free_paths": {"xx": 16.2, "xz": -9.06, "yy": 3.54, "zx": -3.24, "zz": 13.6, "mean": 11.1}, "equal_relaxation_times": {"xx": -8.96, "xz": -7.64, "yy": -18.3, "zx": -4.36, "zz": 0.542, "mean": -8.91}}, "r²SCAN with spin–orbit coupling": {"equal_mean_free_paths": {"xx": 55.4, "xz": -6.84, "yy": 27.0, "zx": 2.64, "zz": 13.0, "mean": 31.8}, "equal_relaxation_times": {"xx": 32.6, "xz": 3.61, "yy": 34.3, "zx": 2.27, "zz": 5.93, "mean": 24.3}}}, "largest_change_of_a_component_with_finer_meshes_and_sheets_in_r²SCAN": {"equal_mean_free_paths": {"1e-10_m3_C": 0.15, "percent_of_the_largest_component": 1.2}, "equal_relaxation_times": {"1e-10_m3_C": 0.088, "percent_of_the_largest_component": 0.4}}}, "copper_calculated_likewise": {"Hall_coefficient_at_295_K_1e-10_m3_C": {"with_the_phonons'_scattering": {"r²SCAN": -0.399, "PBEsol": -0.389, "RPBE": -0.477}, "equal_mean_free_paths": {"r²SCAN": -0.357, "PBEsol": -0.358, "LAK": -0.35, "HSE06": -0.375}, "equal_relaxation_times": {"r²SCAN": -0.452, "PBEsol": -0.453, "LAK": -0.444, "HSE06": -0.472}}, "transverse_magnetoresistance_at_100_T_nm_percent": {"r²SCAN": 0.027, "PBEsol": 0.027, "LAK": 0.027, "HSE06": 0.028}}, "structure_in_r²SCAN": {"conventional_cell": {"lengths_A": [13.4689, 4.4473, 15.634], "angles_deg": [90.0, 115.5, 90.0]}, "primitive_vectors_A": [[13.4689, 0.0, 0.0], [0.0, 4.4473, 0.0], [-6.7302, 0.0, 14.1112]], "fractional_sites": [["Bi", 0.0034, 0.25, 0.3326], ["Bi", 0.9966, 0.75, 0.6674], ["Bi", 0.1164, 0.25, 0.8077], ["Bi", 0.8836, 0.75, 0.1923], ["Bi", 0.1983, 0.25, 0.2841], ["Bi", 0.8017, 0.75, 0.7159], ["Bi", 0.3073, 0.25, 0.752], ["Bi", 0.6927, 0.75, 0.248], ["Bi", 0.3755, 0.25, 0.1583], ["Bi", 0.6245, 0.75, 0.8417], ["Bi", 0.5718, 0.25, 0.1083], ["Bi", 0.4282, 0.75, 0.8917], ["Bi", 0.6836, 0.25, 0.5719], ["Bi", 0.3164, 0.75, 0.4281], ["Bi", 0.7431, 0.25, 0.9818], ["Bi", 0.2569, 0.75, 0.0182], ["Bi", 0.9389, 0.25, 0.9308], ["Bi", 0.0611, 0.75, 0.0692], ["I", 0.489, 0.25, 0.6276], ["I", 0.511, 0.75, 0.3724], ["I", 0.836, 0.25, 0.467], ["I", 0.164, 0.75, 0.533]]}, "notes_on_the_results": {"doubts": ["In HSE06 the program warned of a possible lower state, with a gap or unpaired spins, though true metals can get that warning too. None was searched for.", "The mean Hall coefficient's sign depends on the scattering: r²SCAN's for equal paths is the opposite of that for equal times, and so may be wrong.", "In r²SCAN its ρλ differs 3.1-fold between directions, so a polycrystal's Hall coefficient can lie far from this mean."]}, "run_times": ["r²SCAN relaxation of the crystal, with a search for lower electronic states, in our DFT code (22 atoms): 939 s on 32 vCPUs (Intel Xeon).", "r²SCAN Fermi sheets at 295 K, with their orbits in a magnetic field, in our DFT code (22 atoms): 819 s on 16 vCPUs (Intel Xeon).", "r²SCAN Fermi sheets at 0 K, with their orbits in a magnetic field, in our DFT code, 2 runs (22 atoms): 135 to 219 s each on 16 vCPUs (AMD EPYC, Intel Xeon).", "PBEsol Fermi sheets at 295 K, with their orbits in a magnetic field, in our DFT code, in which at least one calculation stopped for want of memory: 188 s on 16 vCPUs (Intel Xeon).", "PBEsol Fermi sheets at 295 K, with their orbits in a magnetic field, in our DFT code (22 atoms): 198 s on 16 vCPUs (Intel Xeon).", "PBEsol Fermi sheets at 0 K, with their orbits in a magnetic field, in our DFT code (22 atoms): 210 s on 16 vCPUs (Intel Xeon).", "LAK Fermi sheets at 295 K, with their orbits in a magnetic field, in our DFT code (22 atoms): 220 s on 16 vCPUs (AMD EPYC).", "LAK Fermi sheets at 0 K, with their orbits in a magnetic field, in our DFT code (22 atoms): 96 s on 16 vCPUs (AMD EPYC).", "HSE06 Fermi sheets at 295 K, with their orbits in a magnetic field, in our DFT code (22 atoms): 255 s on 16 vCPUs (AMD EPYC).", "HSE06 Fermi sheets at 0 K, with their orbits in a magnetic field, in our DFT code (22 atoms): 322 s on 16 vCPUs (AMD EPYC).", "r²SCAN with spin–orbit coupling Fermi sheets at 295 K, with their orbits in a magnetic field, in our DFT code, in which at least one calculation stopped for want of memory, 2 runs: 166 to 171 s each on 16 vCPUs (AMD EPYC, Intel Xeon).", "r²SCAN with spin–orbit coupling Fermi sheets at 295 K, with their orbits in a magnetic field, in our DFT code (22 atoms): 109 s on 32 vCPUs (AMD EPYC).", "r²SCAN with spin–orbit coupling Fermi sheets at 0 K, with their orbits in a magnetic field, in our DFT code, in which at least one calculation stopped for want of memory: 267 s on 16 vCPUs (AMD EPYC 9755).", "r²SCAN with spin–orbit coupling Fermi sheets at 0 K, with their orbits in a magnetic field, in our DFT code (22 atoms): 193 s on 32 vCPUs (AMD EPYC).", "PBEsol Fermi sheets at 295 K, for the sum over their triangles, in our DFT code (22 atoms): 920 s on 16 vCPUs (Intel Xeon).", "r²SCAN with spin–orbit coupling Fermi sheets at 295 K, for the sum over their triangles, in our DFT code, in which at least one calculation stopped for want of memory: 301 s on 16 vCPUs (Intel Xeon).", "r²SCAN with spin–orbit coupling Fermi sheets at 295 K, for the sum over their triangles, in our DFT code (22 atoms): 2,566 s on 32 vCPUs (Intel Xeon)."]}